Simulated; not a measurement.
{"formula": "Ca5PtAu4", "space_group": "P4/mmm", "property": "orbital make-up of the electronic states", "method": {"name": "r²SCAN, with Löwdin's projections of the states", "program": "our DFT code", "known_error": "In our tests on 61 crystals, our DFT code and VASP agreed within 0.05 eV on a centre and 1 point on a share nine times in ten, but another choice of orbitals often changes a share by 10 to 60% of itself, and typically moves a centre by 0.1 eV, or by 0.3 for an early metal's d and 0.7 for a metal's p."}, "notes": ["Our DFT code projects the states on free atoms' orbitals, made orthogonal by Löwdin's method, and our own script averages over energy, so counts and shares are approximate.", "A shell's centre is the mean energy of the middle 80% of its filled states, over all its element's atoms, and its marks are the means around their 10% and 90% points. Its count includes its share of the bonds, so a formally empty shell has one too.", "Energies are from the Fermi level, and states are counted down to −12 eV. A shell may have gaps between its marks, so its centre is a mean and needn't be a level. Weight in a distant band can pull a mark far out, and the centre too.", "Densities of states are of both spins, and are converged to about 5%, except beside narrow peaks and in dips. Those at the Fermi level are averaged over about 0.1 eV, so beside a steep edge they take in its tail.", "The empty d shell of Ca is projected on for the shares, and not for the counts.", "The d shell of Ca is wide enough to take in part of the neighbours' states, so its weight at the Fermi level can be too high.", "These states are calculated without spin–orbit coupling, which would split Au 5d and Pt 5d."], "caution": "Some of these results are doubtful; see the notes after them.", "values": {"filled_shells": {"Pt 5d": {"electrons_per_atom": 9.5, "centre_eV": -2.79, "lower_mark_eV": -3.6, "upper_mark_eV": -2.0}, "Au 5d": {"electrons_per_atom": 9.9, "centre_eV": -4.76, "lower_mark_eV": -5.3, "upper_mark_eV": -4.1}}, "states_at_the_fermi_level_per_eV_per_atom": 0.54, "mean_states_per_eV_per_atom_in_ranges_from_the_fermi_level": {"−1.5 to 0 eV": 0.28, "−0.3 to 0 eV": 0.55, "0 to 0.3 eV": 0.56, "0 to 1.5 eV": 0.53}, "shares_at_the_fermi_level_percent": {"Ca 3d": 51, "Au 5d": 3, "Pt 5d": 2, "the rest": 44}, "states_at_the_fermi_level_per_eV_per_atom_of_its_element": {"Ca 3d": 0.55, "Pt 5d": 0.1, "Au 5d": 0.042}}, "structure": {"cell": {"a": 3.572, "c": 17.957}, "sites": [["Ca", "1a", 0, 0, 0], ["Ca", "2g", 0, 0, 0.2033], ["Ca", "2g", 0, 0, 0.4072], ["Pt", "1d", 0.5, 0.5, 0.5], ["Au", "2h", 0.5, 0.5, 0.1015], ["Au", "2h", 0.5, 0.5, 0.3047]], "relaxed_in": "r²SCAN", "starting_structure": "a calculated one from the Alexandria database"}, "ground_state": {"method": "r²SCAN", "program": "our DFT code", "energy_above_hull_meV_per_atom": 41, "magnetic_order": "none"}, "notes_on_the_results": {"notes": ["Within 1.5 eV of the Fermi level the density of states, per eV and atom and averaged over about 0.1 eV, is highest (0.62) at +0.40 eV. Within 1.5 eV of the Fermi level it is lowest (0.15) at −1.30 eV.", "The rest of the states lies in shells that aren't named, such as most elements' outer s, or in no orbital, as between the atoms. At the Fermi level it is so large that the named shells are a poor description. Most metals' empty p shells aren't projected on, so their neighbours' counts and shares take in part of that weight."]}, "run_times": {"this_property": ["Our DFT code, r²SCAN single point with density of states, 2 runs (10 atoms, 300 k-points, 1,296-point k-mesh for the density of states): 19 to 20 s each on 16 vCPUs (AMD EPYC).", "Of these, the runs added for the analysis of the shells (methods run: r²SCAN) used 5.3 vCPU-minutes.", "Of these, the runs added for the analysis of the Fermi level (methods run: r²SCAN) used 5.1 vCPU-minutes.", "A calculation may also rest on runs that weren't added for it."]}}